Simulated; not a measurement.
{"conductor": "ZrN (rock salt)", "boundary": "Σ83 (735)[11-2] symmetric tilt boundary", "disorientation_deg": 42.7, "series": ["The resistance of grain boundaries in ZrN (rock salt): symmetric tilt about [11-2]", "The resistance of the Σ83 (735)[11-2] symmetric tilt boundary in cubic conductors"], "method": "Landauer transmission at zero bias between two semi-infinite perfect crystals, from plane-wave PAW DFT in our DFT code, in r²SCAN, PBEsol and LAK (the meta-GGA of Lebeda, Aschebrock and Kümmel), all on one structure. The junction's potential comes from a slab of 192 atoms, with about 15 Å or more of each crystal, k-points that span 57 Å or more, Fermi–Dirac occupations at 300 K and no search for lower electronic states. Each crystal's potential comes from a bulk run of its own. The plane waves fade out smoothly around 510 eV in r²SCAN, 480 eV in PBEsol and 570 eV in LAK. The conductance per area, G, is averaged over the electrons' energies at 300 K, with the atoms at rest, and is summed over 323 inequivalent k-points in r²SCAN, which the program refined. With G₁ and G₂ the perfect crystals' ballistic conductances, the specific resistance is 1/G − (1/G₁ + 1/G₂)/2, a formula that takes the arriving electrons' directions to be randomised. 1 fΩ m² is 10⁻¹⁵ Ω m². In r²SCAN, PBEsol and LAK we left out the program's second self-consistent run, at 300 K and on refined k-points.", "structure_found_by": "The clean boundary is flat, ordered and at 0 K. 376 trials on interatomic potentials, ranked by the learned potential PET-MAD, proposed its forms, at the crystal's own composition. r²SCAN relaxed the best in a periodic bicrystal, whose boundaries are about 13 Å apart, and this is the lowest that ended soundly, or the simplest that ties with it. It was then set between two perfect crystals at r²SCAN's lattice, which were held at the offset of that bicrystal's grains, and r²SCAN relaxed the 19 Å between them again, in a slab with about 7 Å or more of each.", "tests": "On 15 ordered grain boundaries in 11 conductors, 25 Å of each crystal in the slab changed the resistance by at most 0.5%. Relaxing a region about 10 Å thicker around each of those boundaries changed its resistance by at most 2%. As a second code, SIESTA with TBtrans repeated 200 of our smaller ordered boundaries in PBEsol, on the same structures and by the same formula. Of those, 95 had a guest, and 183 were drawn at random. It gave no result on 2 more. Our DFT code's whole resistance differed from SIESTA's by a median 1.3%, and by at most 20%.", "lab_check": "We found no usable measurement of the resistance of a boundary or fault in such a compound. On elemental metals' clean boundaries this method missed its lab check, as in earlier studies, since real polycrystals resisted up to several times as much.", "doubts": ["Some of these results are doubtful; see the notes after them."], "results": {"r²SCAN": {"specific_resistance_fOhm_m2": 1.29, "conductance_per_fOhm_m2": 0.4618, "perfect_crystal's_ballistic_conductance_per_fOhm_m2": 1.15, "percent_of_channels_reflected": 59.8, "program's_estimate_of_the_k_sum's_error_in_the_conductance_percent": 0.6}, "PBEsol": {"specific_resistance_fOhm_m2": 1.25, "conductance_per_fOhm_m2": 0.472, "perfect_crystal's_ballistic_conductance_per_fOhm_m2": 1.15, "percent_of_channels_reflected": 59.0, "program's_estimate_of_the_k_sum's_error_in_the_conductance_percent": 0.6}, "LAK": {"specific_resistance_fOhm_m2": 1.32, "conductance_per_fOhm_m2": 0.4559, "perfect_crystal's_ballistic_conductance_per_fOhm_m2": 1.15, "percent_of_channels_reflected": 60.2, "program's_estimate_of_the_k_sum's_error_in_the_conductance_percent": 0.6}}, "range_across_methods_as_percent_of_their_mean": 5.5, "resistivity_that_one_such_boundary_across_a_line_every_10_nm_would_add_uOhm_cm": {"r²SCAN": 12.9, "PBEsol": 12.5, "LAK": 13.2}, "copper_calculated_likewise": {"boundary": "Σ5 (210)[001] symmetric tilt boundary", "specific_resistance_fOhm_m2": {"r²SCAN": 0.142, "PBEsol": 0.14, "LAK": 0.146}, "this_boundary's_over_that": {"r²SCAN": 9.1, "PBEsol": 8.9, "LAK": 9.0}}, "the_boundary": {"about": "In r²SCAN, for the clean boundary in the periodic bicrystal. A bond joins unlike atoms within 2.87 Å. An atom is disturbed if its neighbours lie, as a root mean square, over a tenth of the shortest bond from their places in either grain.", "lattice_constants_A": [4.586, 4.586, 4.586], "energy_J_m2": 2.324, "excess_volume_A3_per_A2": 0.58, "repeat's_area_A2": 47.9, "the_boundary's_plane_is": "no mirror or glide plane", "disturbed_atoms_per_nm2": 50.1, "net_bonds_missing_per_nm2": 14.6, "shortest_distances_A": {"bicrystal": {"N–N": 2.6, "N–Zr": 2.12, "Zr–Zr": 2.88}, "bulk": {"N–N": 3.24, "N–Zr": 2.29, "Zr–Zr": 3.24}}}, "its_electrons": {"method": "r²SCAN", "percent_reflected_at_0.15_eV_below_the_Fermi_level_at_it_and_0.15_eV_above": [60, 60, 59], "least_and_most_Bader_charge_e": {"between_the_crystals": {"N": [-1.99, -1.79], "Zr": [1.51, 2.1]}, "in_the_lower_crystal": {"N": -1.98, "Zr": 1.98}}}, "structure": {"repeat_in_the_plane_A": [[5.6165, 0.0, 0.0], [-0.9361, 8.5282, 0.0]], "lower_crystal": {"fills_the_heights_below_A": 3.242, "vectors_A": [[5.6165, 0.0, 0.0], [-0.9361, 8.5282, 0.0], [2.8083, -1.5412, 0.5034]], "atoms_A": [["Zr", 1.306, -0.49, 2.613], ["N", 1.306, 0.743, 6.388]]}, "atoms_between_A": [["N", 2.242, 1.462, 3.367], ["Zr", 0.378, 4.954, 3.625], ["N", 4.117, 8.453, 3.866], ["Zr", 3.179, 3.417, 4.124], ["N", 1.308, 6.913, 4.369], ["Zr", 0.37, 1.887, 4.624], ["N", 4.12, 5.37, 4.886], ["Zr", 3.189, 0.33, 5.128], ["N", 1.318, 3.824, 5.392], ["Zr", -0.572, 7.327, 5.626], ["N", 4.118, 2.291, 5.886], ["Zr", 2.233, 5.785, 6.121], ["N", 1.315, 0.739, 6.391], ["Zr", 5.065, 4.234, 6.646], ["N", 3.174, 7.734, 6.894], ["Zr", 2.254, 2.698, 7.151], ["N", 0.354, 6.185, 7.402], ["Zr", 5.05, 1.159, 7.633], ["N", 3.185, 4.65, 7.906], ["Zr", 1.284, 8.113, 8.187], ["N", 0.38, 3.104, 8.377], ["Zr", 4.094, 6.602, 8.64], ["N", 3.195, 1.557, 8.918], ["Zr", 1.279, 5.067, 9.214], ["N", 0.379, 0.01, 9.391], ["Zr", 4.198, 3.494, 9.723], ["N", 2.214, 6.996, 9.934], ["Zr", 1.331, 2.057, 10.16], ["N", -0.58, 5.491, 10.371], ["Zr", 4.047, 0.426, 10.6], ["N", 2.344, 3.891, 10.915], ["Zr", 0.441, 7.272, 11.356], ["N", 5.042, 2.3, 11.4], ["Zr", 3.164, 5.735, 11.529], ["N", 2.269, 0.849, 11.669], ["Zr", 0.553, 1.227, 12.961], ["Zr", 3.34, 2.619, 12.973], ["N", 1.561, 6.311, 13.014], ["N", 4.415, 7.803, 13.464], ["Zr", 0.683, 4.391, 13.692], ["N", 2.421, 0.916, 14.257], ["Zr", 3.429, 5.961, 14.391], ["N", 5.179, 2.463, 14.49], ["Zr", 0.642, 7.441, 14.699], ["N", 2.419, 3.963, 14.992], ["Zr", 4.288, 0.469, 15.235], ["N", -0.3, 5.477, 15.466], ["Zr", 1.493, 2.068, 15.796], ["N", 2.439, 7.07, 16.053], ["Zr", 4.292, 3.557, 16.215], ["N", 0.572, 0.072, 16.54], ["Zr", 1.488, 5.121, 16.769], ["N", 3.37, 1.625, 17.033], ["Zr", 4.324, 6.645, 17.289], ["N", 0.543, 3.171, 17.54], ["Zr", 1.52, 8.19, 17.779], ["N", 3.377, 4.696, 18.038], ["Zr", 5.235, 1.213, 18.314], ["N", 0.578, 6.243, 18.547], ["Zr", 2.431, 2.767, 18.812], ["N", 3.381, 7.785, 19.044], ["Zr", -0.362, 4.287, 19.314], ["N", 1.508, 0.795, 19.54], ["Zr", 2.443, 5.842, 19.809], ["N", 4.314, 2.34, 20.05], ["Zr", -0.374, 7.374, 20.301], ["N", 1.504, 3.885, 20.568], ["Zr", 3.374, 0.39, 20.814], ["N", 4.31, 5.424, 21.069], ["Zr", 0.569, 1.926, 21.321], ["N", 1.497, 6.962, 21.566], ["Zr", 3.375, 3.46, 21.797]], "upper_crystal": {"fills_the_heights_above_A": 21.941, "vectors_A": [[-5.6165, 0.0, 0.0], [0.9361, -8.5282, 0.0], [-2.8083, 1.5412, 0.5034]], "atoms_A": [["Zr", 3.375, 9.018, 15.272], ["N", 3.375, 7.785, 19.047]]}}, "notes_on_the_results": {"doubts": ["In the transmission's longer slab r²SCAN leaves a force of 0.14 eV/Å on a relaxed atom."]}, "run_times": ["r²SCAN relaxation between two leads, in our DFT code (128 atoms): 284 s on 32 vCPUs (Intel Xeon).", "r²SCAN transmission in our DFT code (192 atoms): 141 s on one H100.", "PBEsol transmission in our DFT code (192 atoms): 126 s on one H100.", "LAK transmission in our DFT code (192 atoms): 171 s on one H100."]}